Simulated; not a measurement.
{"formula": "Hf3N4", "space_group": "Fd-3m", "property": "spin–orbit splittings at the band edges", "method": {"name": "r²SCAN with spin–orbit coupling", "program": "dft", "known_error": "In our tests on 11 semiconductors with no atom heavier than tellurium, r²SCAN's split-off energies were typically 5% under the measured ones (in Carrier and Wei, arXiv:cond-mat/0403409), while its gaps are usually too narrow, and its spin splittings have had only one test against measurement (Sakano et al., arXiv:1205.3005)."}, "notes": ["The bands, and so the gap, were made self-consistent with spin–orbit coupling, with no atom moved.", "The crystal has an inversion, which with time reversal keeps every level twofold, so no band's spins are split.", "Coordinates of k are in the reciprocal axes of the conventional cell.", "The remaining notes are on the crystal's structure and ground state.", "The gap in r²SCAN is typically 20 to 30% too narrow, by our tests."], "caution": "The crystal's structure or ground state is in some doubt; see the notes after the results.", "structure": {"origin_choice": 2, "cell": {"a": 9.042}, "sites": [["Hf", "8a", 0.125, 0.125, 0.125], ["Hf", "16d", 0.5, 0.5, 0.5], ["N", "32e", 0.2577, 0.2577, 0.2577]], "relaxed_in": "r²SCAN", "starting_structure": "a calculated one from the Alexandria database"}, "values": {"r²SCAN_gap_without_the_coupling_eV": 1.29, "r²SCAN_gap_with_the_coupling_eV": 1.3, "valence_top_at": "near k = (0.96, 0, 0)", "conduction_bottom_at": "Γ", "valence_spin_splitting_meV": 0, "valence_spin_splitting_coefficient_α_eV_Å": 0, "conduction_spin_splitting_meV": 0, "conduction_spin_splitting_coefficient_α_eV_Å": 0}, "measured": ["Measured on Hf3N4 (cubic Th3P4 type, I-43d): band gap 1.8 eV (nearly direct; spectroscopy combined with theory, soft X-ray spectroscopy).", "Measured on Hf3N4 (I-43d): band gap 1.8 eV (at an unstated temperature, by x-ray absorption and emission).", "Measured on Hf3N4 (cubic (c-Hf3N4), I-43d): band gap 1.8 eV."], "ground_state": {"method": "r²SCAN", "program": "dft", "energy_above_hull_meV_per_atom": 17, "magnetic_order": "none"}, "notes_on_the_results": {"notes": ["Without the coupling, neither edge is a threefold level that lies clear of the other bands, so no split-off energy is given.", "The remaining notes are on the crystal's structure and ground state.", "The crystal lies 17 meV per atom above another structure of this formula, one from OQMD in space group C2/m."]}, "run_times": {"this_property": ["r²SCAN+SOC single point with band energies (14 atoms, 4×4×4 k-mesh, with a search for the band edges over many further k-points): 11 s on 16 vCPUs (AMD EPYC)."]}}